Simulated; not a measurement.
{"formula": "V2Mn21C6", "space_group": "P1", "property": "relaxed structure and formation energy", "method": {"name": "r²SCAN", "program": "dft", "known_error": "On magnetic metals in our tests, it missed measured formation enthalpies by 0.08 eV per atom and volumes by 2% on average. Its competing phases and elements may have used any of our builds. Put on one zero, their energies agreed within 0.13 meV per atom in nine of ten, but about one magnetic run in fifty ended in another state."}, "notes": ["A learned potential took the relaxation's first steps, and DFT finished it. No distortion of lower symmetry was looked for, except any that an order of spins or orbitals brings, so the crystal may be unstable against one.", "The hull is built from a list of measured and predicted phases of these elements, in the same method. Most of those were relaxed by a learned potential and then loosely by DFT, which in a few left the potential's cell as it was.", "In our tests the cohesive energies of 22 transition metals missed by 0.4 eV per atom on average, and a compound carries its elements' errors in proportion.", "The states at the Fermi level are averaged over about 0.1 eV.", "A label such as V1 counts that element's sites, in the structure's order.", "The crystal's structure is within 0.1 Å of space group C2/m.", "Our list of phases has no other structure of this formula, so none was compared.", "A non-collinear magnetic order, of which none was calculated, may be lower.", "r²SCAN can give a metal moments that are too large, or that the real one lacks, and can choose the wrong order.", "r²SCAN's large moments on Mn made several metals' volumes over 5% too large in our tests."], "caution": "Some of these results are doubtful; see the notes after them.", "values": {"formation_energy_eV_per_atom": -0.021, "energy_above_hull_meV_per_atom": 119, "cohesive_energy_eV_per_atom": 4.26, "band_gap_eV": 0.0, "states_at_fermi_level_per_eV_per_atom": 0.49, "unenhanced_sommerfeld_coefficient_mJ_per_K2_per_mol_of_atoms": 1.16, "density_g_per_cm3": 7.17, "volume_Å3_per_atom": 10.6, "magnetic_order": "ferrimagnetic", "kind_of_order_is_decided_in_this_method": false, "net_moment_μB_per_formula_unit": 5.27, "dimensions_of_bonding": 3, "is_polar": false, "nearest_neighbours_Å": {"Mn–C": 2.04, "Mn–Mn": 2.38, "V–Mn": 2.45}, "neighbours": {"V1": "16 Mn at 2.46 to 3.02 Å", "V2": "16 Mn (4 at 2.45 to 2.48 and 12 at 2.79 to 3.02 Å)", "Mn1, Mn9, Mn14, Mn16 and Mn18": "3 C at 2.04 to 2.11 Å, 1 V at 2.46 to 2.49 Å and 9 Mn at 2.49 to 2.76 Å", "Mn2, Mn3, Mn4, Mn6, Mn7, Mn8, Mn10, Mn11, Mn12, Mn19, Mn20 and Mn21": "2 C at 2.08 to 2.22 Å, 10 Mn at 2.38 to 2.76 Å and 2 V at 2.77 to 3.02 Å", "Mn5": "12 Mn at 2.53 to 2.65 Å", "Mn13 and Mn17": "3 C at 2.08 to 2.15 Å, 1 V at 2.48 Å and 9 Mn at 2.49 to 2.70 Å", "Mn15": "3 C (1 at 2.04, 1 at 2.05 and 1 at 2.09 Å), 1 V at 2.45 Å and 9 Mn at 2.49 to 2.72 Å", "C1, C2, C3, C4, C5 and C6": "8 Mn at 2.04 to 2.22 Å [CMn₈ square antiprism]"}, "lowest_mixture_of_other_formulas": [{"formula": "Mn4C", "space_group": "Pm-3m", "share_of_atoms": 0.747, "formation_energy_eV_per_atom": -0.076, "structure_is_from": "our own calculations"}, {"formula": "V6C5", "space_group": "P3_112", "share_of_atoms": 0.126, "formation_energy_eV_per_atom": -0.662, "structure_is_from": "the Materials Project"}, {"formula": "Mn", "share_of_atoms": 0.126}], "energy_above_that_mixture_meV_per_atom": 119}, "structure": {"cell": {"a": 7.541, "b": 7.549, "c": 7.573, "alpha": 60.39, "beta": 60.58, "gamma": 60.16}, "sites": [["V", "1a", 0, 0, 0], ["V", "1a", 0.4912, 0.5051, 0.4845], ["Mn", "1a", 0.0925, 0.6392, 0.6331], ["Mn", "1a", 0.2335, 0.2646, 0.5829], ["Mn", "1a", 0.2341, 0.6086, 0.234], ["Mn", "1a", 0.2409, 0.9176, 0.5954], ["Mn", "1a", 0.2452, 0.2502, 0.2507], ["Mn", "1a", 0.25, 0.5803, 0.9023], ["Mn", "1a", 0.2524, 0.2404, 0.9095], ["Mn", "1a", 0.2544, 0.9021, 0.2558], ["Mn", "1a", 0.3975, 0.8688, 0.8578], ["Mn", "1a", 0.5808, 0.2631, 0.2395], ["Mn", "1a", 0.5897, 0.257, 0.9008], ["Mn", "1a", 0.5906, 0.915, 0.2469], ["Mn", "1a", 0.6265, 0.6323, 0.625], ["Mn", "1a", 0.6272, 0.1074, 0.6269], ["Mn", "1a", 0.63, 0.6383, 0.0912], ["Mn", "1a", 0.8596, 0.8665, 0.3991], ["Mn", "1a", 0.8608, 0.8716, 0.8647], ["Mn", "1a", 0.8618, 0.4006, 0.8626], ["Mn", "1a", 0.9054, 0.2508, 0.5817], ["Mn", "1a", 0.9055, 0.5828, 0.2431], ["Mn", "1a", 0.9067, 0.2429, 0.2482], ["C", "1a", 0.5232, 0.9794, 0.5225], ["C", "1a", 0.5237, 0.5388, 0.966], ["C", "1a", 0.5255, 0.9695, 0.9653], ["C", "1a", 0.963, 0.5326, 0.5275], ["C", "1a", 0.9647, 0.976, 0.523], ["C", "1a", 0.9673, 0.5257, 0.9668]], "relaxed_in": "r²SCAN", "before_relaxation": {"source": "a calculated one from the Alexandria database", "space_group": "Fm-3m", "cell": {"a": 10.415}, "sites": [["V", "8c", 0.25, 0.25, 0.25], ["Mn", "4a", 0, 0, 0], ["Mn", "32f", 0.3822, 0.3822, 0.3822], ["Mn", "48h", 0, 0.1686, 0.1686], ["C", "24e", 0.2747, 0, 0]]}}, "notes_on_the_results": {"notes": ["The crystal's relaxation began in space group Fm-3m with 29 atoms in the primitive cell, and didn't keep that symmetry.", "Through their 2 to 3 C, Mn1 to Mn4 and Mn6 to Mn21 each share edges with 0 to 3 Mn, and corners with 14 to 15 Mn (Mn–C–Mn 70 to 146°). That count leaves out V.", "The formation energy is relative to bcc V, antiferromagnetic δ-Mn (lower in r²SCAN than its usual form) and graphite.", "The magnetic order is undecided, since the lowest states are too close to rank with confidence."]}, "run_times": {"relaxation_and_ground_state": ["The learned potential PET-OMat, first guess at the structure, which DFT may not use (29 atoms): 12 s on 4 vCPUs (AMD EPYC).", "r²SCAN single point (29 atoms, 4×4×4 k-mesh, spin-polarised): 89 s on 4 vCPUs (Intel Xeon).", "r²SCAN single point, 4 runs (29 atoms, spin-polarised, light settings): from 24 s to 8.1 min (both of those: 5×5×5 k-mesh) on 16 vCPUs (Intel Xeon), summing to 9.8 min.", "r²SCAN single point, 2 runs (29 atoms, 5×5×5 k-mesh, spin-polarised, light settings): 6.6 to 22 min each on 32 vCPUs (Intel Xeon).", "r²SCAN relaxation, 16 runs (29 atoms, spin-polarised): from 21 s (5×5×5 k-mesh, 7 steps) to 9.8 min (5×5×5 k-mesh, 10 steps) on 16 vCPUs, summing to 58 min.", "r²SCAN single point, 16 runs (29 atoms, spin-polarised, light settings): from 22 s to 84 s (both of those: 5×5×5 k-mesh) on 4 vCPUs (Intel Xeon), summing to 10 min.", "r²SCAN single point, 83 runs (spin-polarised): from 8 s to 10 min (both of those: 29 atoms, 5×5×5 k-mesh, light settings) on 16 vCPUs, summing to 2.2 h.", "r²SCAN single point, with its SCF unconverged (29 atoms, 5×5×5 k-mesh, spin-polarised, light settings): 12 min on 16 vCPUs (AMD EPYC).", "r²SCAN single point with band energies, 2 runs (29 atoms, 7×7×7 k-mesh, spin-polarised): 7.7 min (bands at 210 k-points) and 8.3 min (bands at 211 k-points) on 16 vCPUs (Intel Xeon).", "Together these used 78 vCPU-hours."]}}